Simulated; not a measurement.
{"formula": "B6O", "space_group": "R-3m", "property": "relaxed structure and ground state", "method": {"name": "r²SCAN+D3", "program": "dft", "in_general": "The crystal is relaxed with density functional theory in a plane-wave PAW code, using r²SCAN+D3, with spin. That is r²SCAN, a meta-GGA functional, with the D3(BJ) correction for dispersion forces. DFT starts from a learned potential's guess (PET-MAD or PET-OMat) where that lies near the starting structure, and from the starting structure too where the guess goes far. A few collinear magnetic orders are tried wherever a moment survives, and the relaxation keeps the starting symmetry unless such an order lowers it. All this is at 0 K, for perfectly ordered crystals, without zero-point energy, spin–orbit coupling or a Hubbard U. D3 adds an attraction between pairs of atoms, whose strength goes by their elements and their numbers of neighbours. It is used with Becke–Johnson damping and without its three-body term. D4 has one, but its pair terms differ too, since they depend on charges and have other fitted numbers. In the binding between layers, chains or molecules, that difference outweighed the triples in about half of 38 crystals that we compared. For some elements the pairs' strength can change abruptly with the number of neighbours, which put steps of up to 75 meV per atom in the energies of their measured crystals as we scaled the cells. Such steps turned up with Cr, Mn, Fe, Co, Ni, Ge, Mo, Tc, Ru, Pd, In, Sn, W, Re, Tl and Pb, though seldom with some of them."}, "values": {"volume_Å3_per_atom": 7.25, "density_g_per_cm3": 2.65, "formation_energy_eV_per_atom": -0.756, "band_gap_eV": 2.15, "least_direct_gap_eV": 2.15, "magnetic_order": "none"}, "structure": {"cell": {"a": 5.359, "c": 12.236}, "sites": [["B", "18h", 0.1105, 0.8895, 0.3874], ["B", "18h", 0.1581, 0.8419, 0.1403], ["O", "6c", 0, 0, 0.1215]], "relaxed_in": "r²SCAN+D3", "starting_structure": "a measured one from the Crystallography Open Database", "before_relaxation": {"space_group": "R-3m", "cell": {"a": 5.374, "c": 12.331}, "sites": [["B", "18h", 0.1123, 0.8877, 0.3877], ["B", "18h", 0.152, 0.848, 0.138], ["O", "6c", 0, 0, 0.125]]}}, "measured": ["Measured at an unlisted temperature: a = 5.374 Å and c = 12.331 Å (AIP Conference Proceedings 231, 201, 1991; COD 1540089). The relaxed volume is 1.3% smaller. In the measured cell, the relaxed fractional coordinates put every atom within 0.07 Å of its measured place."], "notes_on_the_results": {"notes": ["Relaxed B₆O: space group R-3m, 14 atoms in the primitive cell, 7.25 Å³ per atom, 2.65 g/cm³", "Neighbours: B1 has 6 B at 1.69 to 1.80 Å. B2 has 1 O at 1.49 Å and 5 B (2 at 1.75, 2 at 1.77 and 1 at 1.80 Å). O has 3 B at 1.49 Å.", "Formation energy: −0.756 eV per atom, from α-rhombohedral B (space group R-3m) and O₂ molecules.", "Magnetism: no moments survive from a start with parallel spins.", "Band gap (r²SCAN+D3): 2.15 eV, direct, at the zone-boundary point k = (0, 0, 1.5). Here k is in the reciprocal axes of the conventional cell."]}, "run_times": {"this_calculation": ["r²SCAN+D3 single point, 2 runs (14 atoms): 10 s (432 k-points) and 11 s (108 k-points, spin-polarised) on 4 vCPUs (AMD EPYC).", "r²SCAN+D3 relaxation (14 atoms, 108 k-points, 6 steps): 12 s on 4 vCPUs (AMD EPYC).", "r²SCAN+D3 single point with band energies, 2 runs (14 atoms, 108 k-points): 5 s (bands at 3 k-points) and 10 s (bands at 66 k-points) on 4 vCPUs (AMD EPYC).", "s-dftd3, D3 dispersion energies at several volumes (14 atoms): 1 s on 4 vCPUs (Intel Xeon).", "Together these used 3.3 vCPU-minutes."]}}